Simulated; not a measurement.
{"formula": "Y2NpN4", "space_group": "Pbam", "property": "Mössbauer parameters", "of": {"nucleus": "237Np"}, "method": {"name": "r²SCAN", "program": "dft", "known_error": "In our tests its isomer shifts missed 6 measured ones by 6 mm/s on average, of a range of 92."}, "notes": ["The parameters are for atoms at rest. They are calculated with harder PAW data than usual. Velocities are for the γ ray of 59.54 keV. The coupling is eQVzz, for the ground level's tabulated quadrupole moment Q of +3886 mb (Stone, IAEA, INDC(NDS)-0833, 2021).", "The isomer shift is against NpAl₂, from the density at the nucleus by a straight line that is fitted to the measured shifts of 6 sites. So few sites, of which only one is in a metal, make the known error itself unsure. The one of Np(VI) was missed by 16 mm/s when it was left out of the fit. We haven't compared this nucleus's calculated couplings with measured ones.", "Spin–orbit coupling is left out, which can move the gradients at and beside Np. In our tests it moved some heavy elements' by next to nothing, and Bi's in Bi₂Se₃ by over half.", "The gradients are those of the magnetic state, whose order, uneven filling of the orbitals or slight distortion can give a site a gradient or an asymmetry that the structure's symmetry forbids.", "The remaining notes are on the crystal's structure and ground state.", "A partly filled 5f shell has several states in r²SCAN, and a calculation can end in one that is up to 0.1 eV per atom above the lowest, with another gap and another ranking of the magnetic orders.", "The ground state's moments on neptunium are the spins alone, without the orbital moments that spin–orbit coupling brings. The real moments on neptunium, and their order, may be quite different, or they may vanish.", "r²SCAN puts the filled 5f levels of neptunium too high and the empty ones too low, so the real gap may be much wider than r²SCAN's.", "With spin–orbit coupling a gap in r²SCAN is usually too narrow, so it needn't be nearer the real one than the gap without.", "r²SCAN can choose the wrong magnetic order, or give one to a crystal that really has none."], "structure": {"cell": {"a": 5.808, "b": 9.597, "c": 3.519}, "sites": [["Y", "4g", 0.0694, 0.3219, 0], ["Np", "2b", 0, 0, 0.5], ["N", "4g", 0.2307, 0.0473, 0], ["N", "4h", 0.1393, 0.807, 0.5]], "relaxed_in": "r²SCAN", "starting_structure": "a calculated one from the Alexandria database"}, "values": {"sites": {"Np": {"isomer_shift_mm_per_s": -50, "quadrupole_coupling_mm_per_s": null}}}, "ground_state": {"method": "r²SCAN", "program": "dft", "energy_above_hull_meV_per_atom": 0, "magnetic_order": "antiferromagnetic"}, "notes_on_the_results": {"notes": ["At Np the calculation gives a quadrupole coupling eQVzz of −116.42 mm/s, from Vzz = −59.5 along c and η = 0.48, with Vzz in 10²¹ V/m².", "No quadrupole coupling is given as a value, since the f shell may be partly filled, and this calculation can't be relied on for which of its orbitals are filled.", "No hyperfine field is given, since at Np it usually comes mostly from the 5f electrons' orbital moment, which needs spin–orbit coupling."]}, "run_times": {"this_property": ["r²SCAN single point with electric field gradients (28 atoms, 96 k-points, spin-polarised, 800 eV cutoff): 57 s on 16 vCPUs (AMD EPYC)."]}}